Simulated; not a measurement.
{"formula": "TiIrZn2", "space_group": "P2_1/m", "property": "relaxed structure and formation energy", "method": {"name": "r²SCAN", "program": "dft", "known_error": "On alloys and other crystals with few anions or none in our tests, it missed measured formation enthalpies by 0.05 eV per atom and volumes by 1.5% on average. Its competing phases and elements may have used any of our builds. Put on one zero, their energies agreed within 0.13 meV per atom in nine of ten, but about one magnetic run in fifty ended in another state."}, "notes": ["A learned potential took the relaxation's first steps, and DFT finished it. No distortion of lower symmetry was looked for, except any that an order of spins or orbitals brings, so the crystal may be unstable against one.", "The values with spin–orbit coupling rest on a further run, with no atom moved. All the others leave it out.", "The hull is built from a list of measured and predicted phases of these elements, in the same method. Most of those were relaxed by a learned potential and then loosely by DFT, which in a few left the potential's cell as it was.", "In our tests the cohesive energies of 22 transition metals missed by 0.4 eV per atom on average, and a compound carries its elements' errors in proportion.", "The states at the Fermi level are averaged over about 0.1 eV.", "A label such as Zn1 counts that element's sites, in the structure's order.", "The formation energy is relative to ω-Ti (lower in r²SCAN than its usual form), fcc Ir and hcp Zn."], "values": {"formation_energy_eV_per_atom": -0.499, "energy_above_hull_meV_per_atom": 40, "cohesive_energy_eV_per_atom": 4.19, "band_gap_eV": 0.0, "states_at_fermi_level_per_eV_per_atom": 0.37, "unenhanced_sommerfeld_coefficient_mJ_per_K2_per_mol_of_atoms": 0.87, "density_g_per_cm3": 10.74, "volume_Å3_per_atom": 14.34, "magnetic_order": "none", "formation_energy_with_spin_orbit_eV_per_atom": -0.493, "band_gap_with_spin_orbit_eV": 0.0, "states_at_fermi_level_with_spin_orbit_per_eV_per_atom": 0.38, "dimensions_of_bonding": 3, "is_polar": false, "nearest_neighbours_Å": {"Zn–Zn": 2.49, "Ti–Ir": 2.59}, "neighbours": {"Ti": "4 Ir (3 at 2.59 and 1 at 2.74 Å), 7 Zn at 2.69 to 2.90 Å and 2 Ti at 3.17 Å", "Ir": "4 Ti (3 at 2.59 and 1 at 2.74 Å) and 7 Zn at 2.60 to 2.88 Å", "Zn1": "4 Zn (2 at 2.49, 1 at 2.60 and 1 at 2.74 Å), 4 Ti (1 at 2.69, 2 at 2.77 and 1 at 2.78 Å) and 3 Ir (2 at 2.82 and 1 at 2.88 Å)", "Zn2": "4 Zn (2 at 2.49, 1 at 2.60 and 1 at 2.74 Å), 4 Ir (1 at 2.60, 2 at 2.76 and 1 at 2.84 Å) and 3 Ti (2 at 2.83 and 1 at 2.90 Å)"}, "shortest_distances_of_other_pairs_Å": {"Ir–Ir": 3.22}, "lowest_mixture_of_other_formulas": [{"formula": "TiIrZn", "space_group": "P-3m1", "share_of_atoms": 0.635, "formation_energy_eV_per_atom": -0.708, "structure_is_from": "OQMD"}, {"formula": "Ir2Zn11", "space_group": "I-43m", "share_of_atoms": 0.25, "formation_energy_eV_per_atom": -0.225, "structure_is_from": "the Materials Project"}, {"formula": "TiZn2", "space_group": "P6_3/mmc", "share_of_atoms": 0.115, "formation_energy_eV_per_atom": -0.29, "structure_is_from": "the Materials Project"}], "energy_above_that_mixture_meV_per_atom": 40}, "structure": {"cell": {"a": 5.335, "b": 4.253, "c": 5.425, "beta": 111.27}, "sites": [["Ti", "2e", 0.1296, 0.25, 0.3646], ["Ir", "2e", 0.6479, 0.25, 0.3754], ["Zn", "2e", 0.1984, 0.25, 0.8806], ["Zn", "2e", 0.6788, 0.25, 0.8644]], "relaxed_in": "r²SCAN", "before_relaxation": {"source": "a calculated one from the Alexandria database", "space_group": "P2_1/m", "cell": {"a": 5.369, "b": 4.315, "c": 5.484, "beta": 111.79}, "sites": [["Ti", "2e", 0.1312, 0.25, 0.3666], ["Ir", "2e", 0.6503, 0.25, 0.3747], ["Zn", "2e", 0.1949, 0.25, 0.8808], ["Zn", "2e", 0.6784, 0.25, 0.8628]]}}, "notes_on_the_results": {"notes": ["Another structure of this formula, one from Alexandria in space group Pmmn, lies 35 meV per atom below the crystal. That structure has a formation energy of −0.534 eV per atom and 14.3 Å³ per atom, and is listed with 8 atoms in its primitive cell. On its own mesh of k-points, that structure's gap is zero in r²SCAN.", "No lower state came from starting with parallel or opposed spins."]}, "run_times": {"relaxation_and_ground_state": ["The learned potential PET-MAD, first guess at the structure, which DFT may not use (8 atoms): 11 s on 4 vCPUs (Intel Xeon).", "r²SCAN single point, 6 runs (8 atoms): from 11 s (256 k-points, light settings) to 26 s (256 k-points, spin-polarised, light settings) on 4 vCPUs (Intel Xeon), summing to 1.9 min.", "r²SCAN single point, 5 runs: from 8 s (8 atoms, 756 k-points) to 22 s (16 atoms, 128 k-points, spin-polarised, light settings) on 16 vCPUs, summing to 70 s.", "r²SCAN relaxation (8 atoms, 336 k-points, 7 steps): 19 s on 16 vCPUs (Intel Xeon).", "r²SCAN single point with band energies (8 atoms, 400 k-points, bands at 519 k-points): 9 s on 16 vCPUs (AMD EPYC).", "r²SCAN single point with density of states (8 atoms, 180 k-points, 1,440-point k-mesh for the density of states): 7 s on 16 vCPUs (AMD EPYC).", "r²SCAN+SOC single point with density of states (8 atoms, 180 k-points, 1,440-point k-mesh for the density of states): 28 s on 16 vCPUs (AMD EPYC).", "Together these used 44 vCPU-minutes."]}}